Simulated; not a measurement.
{"formula": "AcPaHfS6", "space_group": "P-31c", "property": "relaxed structure and formation energy", "method": {"name": "r²SCAN+rVV10", "program": "dft", "known_error": "On compounds of Pa to Cm in our tests, with or without rVV10, it missed over 50 measured formation enthalpies by 0.07 to 0.08 eV per atom and 147 volumes by 2.2% on average."}, "notes": ["A learned potential took the relaxation's first steps, and DFT finished it. No distortion of lower symmetry was looked for, except any that an order of spins or orbitals brings, so the crystal may be unstable against one.", "The values with spin–orbit coupling rest on a further run, with no atom moved. All the others leave it out. With Pa to Cm we haven't tested the coupling's effect on the formation energy against measurement, and it can differ much between functionals and between programs.", "The hull is built from a list of measured and predicted phases of these elements, in the same method. Most of those were relaxed by a learned potential and then loosely by DFT, which in a few left the potential's cell as it was.", "In our tests the cohesive energies of 22 transition metals missed by 0.4 eV per atom on average, and a compound carries its elements' errors in proportion.", "In our tests the cohesive energies of Th to Cm missed by up to 1 eV per atom.", "Our list of phases has no other structure of this formula, so none was compared.", "Few compounds of Pa have been made, so a missing competing phase is likelier than usual.", "Actinium and protactinium have no stable isotopes, so this crystal is radioactive.", "The gap in r²SCAN+rVV10 is typically 20 to 30% too narrow, by our tests.", "With spin–orbit coupling a gap in r²SCAN+rVV10 is usually too narrow, so it needn't be nearer the real one than the gap without."], "structure": {"cell": {"a": 6.703, "c": 12.56}, "sites": [["Ac", "2b", 0, 0, 0], ["Pa", "2c", "1/3", "2/3", 0.25], ["Hf", "2d", "2/3", "1/3", 0.25], ["S", "12i", 0.0109, 0.3765, 0.6323]], "relaxed_in": "r²SCAN+rVV10", "before_relaxation": {"source": "a calculated one from the Alexandria database", "space_group": "P-31c", "cell": {"a": 6.726, "c": 12.744}, "sites": [["Ac", "2b", 0, 0, 0], ["Pa", "2c", "1/3", "2/3", 0.25], ["Hf", "2d", "2/3", "1/3", 0.25], ["S", "12i", 0.0107, 0.3737, 0.6341]]}}, "values": {"formation_energy_eV_per_atom": -1.966, "energy_above_hull_meV_per_atom": 59, "cohesive_energy_eV_per_atom": 5.95, "band_gap_eV": 2.19, "gap_is_direct": false, "least_direct_gap_eV": 2.2, "density_g_per_cm3": 5.63, "volume_Å3_per_atom": 27.15, "magnetic_order": "none", "formation_energy_with_spin_orbit_eV_per_atom": -1.971, "band_gap_with_spin_orbit_eV": 2.0, "least_direct_gap_with_spin_orbit_eV": 2.0, "dimensions_of_bonding": 3, "is_polar": false, "nearest_neighbours_Å": {"Hf–S": 2.54, "Pa–S": 2.63, "Ac–S": 2.99}, "neighbours": {"Ac": "6 S at 2.99 Å [AcS₆ octahedron]", "Pa": "6 S at 2.63 Å [PaS₆ octahedron, angles 81 to 97°]", "Hf": "6 S at 2.54 Å [HfS₆ octahedron, angles 85 to 97°]", "S": "1 Hf at 2.54 Å, 1 Pa at 2.63 Å and 1 Ac at 2.99 Å"}, "shortest_distances_of_other_pairs_Å": {"Pa–Hf": 3.87}, "lowest_mixture_of_other_formulas": [{"formula": "Ac2HfS5", "space_group": "Pnma", "share_of_atoms": 0.444, "formation_energy_eV_per_atom": -2.325, "structure_is_by_analogy": true}, {"formula": "Pa2S5", "space_group": "C2/c", "share_of_atoms": 0.389, "formation_energy_eV_per_atom": -1.776, "structure_is_from": "Alexandria"}, {"formula": "HfS2", "space_group": "P-3m1", "share_of_atoms": 0.167, "formation_energy_eV_per_atom": -1.806, "structure_is_from": "the Materials Project"}], "energy_above_that_mixture_meV_per_atom": 59}, "notes_on_the_results": {"notes": ["Through its 6 S, Ac shares corners with 6 Pa and 6 Hf. Through its 6 S, Pa shares edges with 3 Hf, and corners with 6 Ac. Through its 6 S, Hf shares edges with 3 Pa, and corners with 6 Ac.", "The formation energy is relative to fcc Ac, tetragonal Pa, hcp Hf and orthorhombic S₈.", "No moments survive from a start with parallel spins.", "The band gap is indirect, from a point near k = (0.64, −0.28, 0.17) to M. At their nearest, the two edges' k-points lie 0.28 Å⁻¹ apart. The least direct gap lies at M. Here k is in the reciprocal axes of the conventional cell."]}, "run_times": {"relaxation_and_ground_state": ["The learned potential PET-MAD, first guess at the structure, which DFT may not use (18 atoms): 15 s on 4 vCPUs (AMD EPYC).", "r²SCAN+rVV10 single point, 2 runs (18 atoms): 1.9 min (32 k-points, spin-polarised) and 2.0 min (18 k-points) on 4 vCPUs (Intel Xeon).", "r²SCAN+rVV10 single point (18 atoms, 108 k-points): 16 s on 16 vCPUs (Intel Xeon).", "r²SCAN+rVV10 relaxation (18 atoms, 32 k-points, 6 steps): 92 s on 16 vCPUs (Intel Xeon).", "r²SCAN+rVV10 single point with band energies, 4 runs (18 atoms, 32 k-points): from 10 s (bands at 21 k-points) to 40 s (bands at 24 k-points) on 16 vCPUs, summing to 1.7 min.", "r²SCAN+rVV10+SOC single point with band energies, 2 runs (18 atoms, 18 k-points): 2.9 min (bands at 8 k-points) and 18 min (with a search for the band edges over many further k-points) on 16 vCPUs (Intel Xeon).", "Together these used 6.9 vCPU-hours."]}}